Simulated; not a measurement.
{"material": "amorphous Ga₁₉Se₈₁", "nominal_atomic_percent": {"Ga": 19.0, "Se": 81.0}, "how_its_cells_were_made": "A learned potential (a NEP) cooled 6 melts of about 100 atoms (starting temperature 1200 K) at 0.7 K/ps, under 0.3 GPa, and another, PET-MAD, annealed them. VASP, in r²SCAN+rVV10 without spin, then relaxed each glass's atoms and volume at 0 K. The melts were cooled under a load, which was chosen to bring six trial glasses near their measured densities. So fast a quench leaves more disorder than a real glass has, and the composition may really crystallise or unmix.", "cell": "Number 2 of 6. One cell's values scatter about the glass's.", "atoms_in_the_cell": {"Ga": 18, "Se": 79}, "structure": {"method": "A learned potential's quench, last relaxed in r²SCAN+rVV10 by our DFT code.", "cubic_cell_side_angstrom": 14.093, "positions_angstrom": {"Ga": [[13.66, 13.35, 8.3], [0.44, 13.34, 11.6], [9.6, 9.28, 10.44], [6.88, 1.14, 5.64], [10.31, 6.87, 7.34], [6.63, 6.29, 11.2], [12.1, 8.47, 3.97], [11.64, 11.96, 3.95], [7.22, 8.6, 8.44], [9.61, 0.98, 3.16], [3.57, 5.79, 13.35], [8.91, 8.88, 3.04], [12.62, 10.22, 12.67], [1.11, 8.2, 5.71], [7.72, 12.5, 8.56], [12.63, 9.2, 8.02], [7.94, 11.92, 4.86], [10.58, 0.31, 6.65]], "Se": [[6.49, 12.96, 6.49], [11.66, 13.91, 2.51], [12.29, 11.39, 9.16], [2.7, 6.38, 1.45], [7.21, 13.04, 11.96], [5.56, 2.27, 10.46], [13.08, 2.93, 13.98], [1.24, 5.53, 8.82], [7.0, 3.19, 8.81], [13.16, 3.14, 2.27], [3.84, 8.04, 9.96], [4.98, 7.67, 5.83], [11.59, 5.04, 6.55], [2.49, 10.45, 0.46], [13.74, 11.59, 4.99], [0.17, 9.51, 3.83], [10.05, 7.58, 13.61], [12.92, 0.34, 6.32], [0.21, 4.69, 13.04], [2.31, 11.78, 2.53], [10.4, 5.4, 0.02], [13.62, 13.67, 13.77], [4.65, 1.51, 13.46], [0.9, 5.93, 5.06], [5.31, 4.03, 2.47], [2.35, 5.26, 6.83], [10.33, 10.7, 12.2], [5.93, 5.66, 13.36], [8.01, 8.44, 0.76], [10.14, 12.16, 5.8], [4.21, 3.45, 4.46], [3.75, 13.5, 13.41], [10.97, 0.59, 12.23], [4.86, 5.98, 9.58], [9.66, 1.66, 10.55], [2.8, 13.23, 11.25], [10.94, 3.57, 8.26], [4.78, 6.3, 2.52], [9.39, 6.61, 3.74], [14.0, 10.96, 10.77], [0.87, 8.95, 7.89], [7.84, 13.36, 2.84], [7.34, 9.7, 4.58], [8.75, 5.27, 10.63], [10.94, 10.11, 2.5], [13.78, 1.09, 3.08], [6.09, 0.8, 3.41], [2.91, 0.19, 5.27], [5.68, 2.78, 6.87], [2.73, 7.91, 12.17], [6.86, 1.38, 12.22], [9.12, 2.25, 1.19], [1.78, 12.46, 8.09], [9.08, 4.03, 12.55], [11.64, 6.35, 3.07], [13.58, 11.44, 0.43], [11.29, 7.72, 9.53], [2.36, 3.93, 12.44], [13.28, 0.65, 10.19], [5.99, 11.1, 1.29], [7.97, 6.56, 7.49], [9.34, 0.25, 13.99], [2.88, 0.39, 7.64], [13.2, 7.95, 13.23], [8.91, 10.4, 8.31], [0.38, 3.38, 9.36], [3.96, 11.08, 3.88], [3.28, 8.62, 4.56], [4.48, 9.33, 0.9], [0.5, 7.37, 11.45], [2.12, 2.18, 4.39], [9.25, 1.93, 5.38], [12.39, 4.11, 10.06], [5.92, 12.54, 10.1], [7.76, 10.69, 13.92], [9.73, 13.87, 8.94], [5.06, 9.28, 7.57], [7.24, 8.69, 10.87], [11.12, 8.88, 6.14]]}}, "density": {"method": "The volume that VASP's r²SCAN+rVV10 gave after the learned potential's quench.", "known_error": "It was about 4% under the measured density in 32 chalcogenide glasses and films.", "g_per_cm3": 4.45}, "thermal_conductivity": {"method": "Calculated by the harmonic theory of Allen and Feldman, in r²SCAN+rVV10 without spin, by our plane-wave PAW DFT code. That relaxed the cell's atoms again at its volume, to 0.003 eV/Å, and found its force constants by perturbation theory, at 420 eV and Γ. They were interpolated to 4×4×4 wavevectors, with the long-ranged forces of the Born charges. A mode's diffusivity sums its couplings to the others by the heat flux, and we gave that sum's delta function a Gaussian's standard deviation of 0.39 meV, which is four spacings of the lower half of the modes. The modes have Bose–Einstein statistics, and the structure is frozen at every temperature. Anharmonicity, the long free paths of sound waves, any electrons' heat and a film's interfaces are left out.", "known_error": "It usually reads low, and it failed its check on changes. For about 35 chalcogenide glasses and films at room temperature, it gave a median of about 0.75 of the measured value, and 0.6 to 1.15 for eight in ten. Most bulk selenides read about 0.7, as did Ge₂Sb₂Te₅, the best-measured film, while one laboratory's films and two Te-rich glasses mostly read high. It followed the changes among bulk Ge–Ga–Se glasses, but among like tellurides it did worse than assuming none. Other temperatures are unchecked, and many such glasses soften or crystallise below 600 K.", "at_300_k_w_per_m_k": 0.158, "along_x_y_and_z_at_300_k_w_per_m_k": [0.165, 0.138, 0.17], "by_temperature_w_per_m_k": {"100 K": 0.142, "150 K": 0.151, "200 K": 0.155, "250 K": 0.157, "300 K": 0.158, "400 K": 0.159, "500 K": 0.159, "600 K": 0.16}}, "dielectric_response": {"method": "Perturbation theory in r²SCAN+rVV10 by our DFT code, on one shifted k-point, with the ions' part from the harmonic modes at Γ. One soft mode can dominate that part in a cell.", "known_error": "These weren't checked against measurements, and defect levels in a quenched cell's gap can inflate them. In 99 chalcogenide cells the electronic constant was a median 6% above that of a method in VASP, and the static one 9%. In this cell, the program warned that the k-points may be too few for this response.", "electronic_dielectric_constant": 8.02, "static_dielectric_constant": 13.1, "mean_born_charges_e": {"Ga": 2.42, "Se": -0.55}}, "run_times": ["r²SCAN+rVV10 relaxation, perturbation theory with a field and Allen–Feldman sums in our DFT code (97 atoms): 3,455 s on 16 vCPUs (AMD EPYC)."]}